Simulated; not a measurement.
{"formula": "Pb4ZrTi3O12", "space_group": "I4mm", "property": "point defect", "of": {"defect": "Ti on Zr's site"}, "method": {"name": "HSE06 supercell at one k-point, with the atoms held where r²SCAN left them after a search in PBEsol, and corrected for its size", "program": "VASP 6.6.1, with our DFT code for the band gap and the permittivities, and pydefect 0.10.1 for the correction", "known_error": "This sort of defect wasn't checked systematically, but donors' levels deeper than 0.1 eV were 0.3 eV from measured ones on average, and anion vacancies' 0.5 eV."}, "notes": ["Charges from +4 to −2 were calculated, in a supercell of 80 atoms whose images lie 11.1 Å apart. There, at one mean-value k-point, away from Γ, VASP relaxed 21 defect structures with PBEsol, and then, with r²SCAN, the best at each charge that the defect held. A relaxation stops, often at its first step in the second functional, once it is predicted to gain under 4 meV more in the first or 8 meV in the second, and that gain is counted. One that runs out of steps may have up to 50 meV left. The size correction (after Kumagai and Oba) uses a static permittivity of 20 to 99 by axis.", "An electron that might trap itself beside it wasn't sought.", "The remaining notes are on the crystal's structure and ground state.", "The gap in r²SCAN is typically 20 to 30% too narrow, by our tests."], "caution": "Some of these results are doubtful; see the notes after them.", "values": {"stable_charges": null, "transition_levels": null}, "structure": {"cell": {"a": 7.869, "c": 8.669}, "sites": [["Pb", "8c", 0.241, 0.241, 0], ["Zr", "2a", 0, 0, 0.2853], ["Ti", "2a", 0, 0, 0.7703], ["Ti", "4b", 0, 0.5, 0.2744], ["O", "2a", 0, 0, 0.0594], ["O", "2a", 0, 0, 0.5675], ["O", "4b", 0, 0.5, 0.0734], ["O", "8d", 0.2482, 0, 0.8185], ["O", "8d", 0.2601, 0, 0.3261]], "relaxed_in": "r²SCAN", "starting_structure": "an ordered model of a disordered alloy, made by putting other elements into a structure from the Materials Project or the Crystallography Open Database and relaxing it with the learned potential PET-OMat"}, "ground_state": {"method": "r²SCAN", "program": "our DFT code", "energy_above_hull_meV_per_atom": 17, "magnetic_order": "none"}, "notes_on_the_results": {"notes": ["VASP then ran HSE06 on four of the defect's structures and on the perfect cell, with the atoms held. Those are the states that were stable in r²SCAN or might become so, and the hybrid hasn't tested any other charge. The valence-band top is the perfect cell's highest level, moved by r²SCAN's step from its k-point to the true top, and the gap of 3.3 eV is HSE06's by our DFT code. These values leave out spin–orbit coupling, which narrows the ground state's gap by 0.02 eV.", "Its levels in HSE06 aren't settled, since not every run finished soundly.", "Counting from the valence-band top, the study from r²SCAN's energies, in the same gap, has no level in the gap.", "These further numbers aren't settled. By HSE06's own states, at +4, 0 and −1, (0/−1) lies 0.27 eV below the conduction-band bottom."]}, "run_times": {"this_property": ["Our DFT code, r²SCAN single point (20 atoms, 32 k-points): 10 s on 4 vCPUs (AMD EPYC).", "Our DFT code, HSE06 single point (20 atoms, 32 k-points): 41 s on 16 vCPUs (AMD EPYC).", "Our DFT code, r²SCAN single point with band energies (20 atoms, 4×4×4 k-mesh, bands at 4 k-points): 15 s on 4 vCPUs (AMD EPYC).", "Our DFT code, r²SCAN DFPT Γ-point phonons, permittivity and Born charges with their ground state (20 atoms, 75 k-points, 75-point k-mesh for the density and further k-points of its own for the field's response): 69 s on 16 vCPUs (AMD EPYC).", "Our DFT code, r²SCAN DFPT Γ-point phonons with their ground state (20 atoms, 6×6×6 k-mesh): 2.3 min on 16 vCPUs (AMD EPYC).", "pydefect, finite-size charge corrections, 29 runs: 2 to 6 s each on 4 vCPUs, summing to 87 s.", "Its runs, timed or not, include those on the perfect crystal, and the semilocal search for the defect's structures."]}}